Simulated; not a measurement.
{"material": "amorphous Al₀.₇Sc₀.₃O₁.₅ on 4H-SiC", "family": "amorphous insulators on GaN and silicon carbide", "design": {"channel": "4H-SiC", "host": "Al", "guest": "Sc", "share": 0.3, "nitrogen": 0}, "what": "one cell of amorphous Al₀.₇Sc₀.₃O₁.₅", "formula": "Al32Sc14O69", "method": "Quenched from the melt with the learned potential PET-MAD, which also gave the vibrations, and relaxed with its cell in r²SCAN (our DFT code). The gap with vibrations is from one snapshot, so its difference from the gap at rest is noisy. A gap is at Γ. It passes over one filled level for every 20 anions, and up to as many empty ones that are spread over fewer than ten atoms. Our DFT code is version 0.2.0, and VASP is version 6.6.1, in our patched build r10. PET-MAD gives forces in two ways, as the gradient of its energy and by a quicker direct prediction, which needn't agree with it. This cell was quenched with the gradient, and the glasses in the method's own check against measurements with the direct forces. The optical permittivity is from r²SCAN in VASP.", "check_against_measurements": {"summary": "Barriers for holes were compared with 18 photoemission values from three groups, mostly of simple oxides on GaN. A change of insulator within one group's values was 0.63 eV off, against 1.03 eV for predicting no change, but among the metal oxides alone it was hardly better than predicting no change. Barriers for electrons failed the same check (1.6 eV off, no better than no change), and oxynitrides, the interface's own dipole and the other properties are unchecked.", "properties": {"barrier for holes": {"bar": "missed, with an error in a change of 0.63 eV, where 0.5 was allowed and predicting no change gives 1.03", "least_change_taken_as_resolved": "0.65 eV"}}, "failed": {"barrier for electrons": "an error in a change of 1.63 eV, against a bar of 0.50 and 1.60 for predicting no change"}}, "known_limit": "Against 12 measured cases on GaN and SiC, ten of this method's conduction edges were within about 0.8 eV, as often high as low. MgO's was about 3 eV too low, and that of an oxide of Al and Ti 1.5 eV too high. So a change in the barrier for electrons between insulators was no better than predicting none.", "caveats": ["By our own rule, a cell is partly crystallised if its cations' strongest Bragg peak is over half a perfect crystal's. Glassy ones have 0.15 to 0.4 of it, and some lie between.", "The hybrid's gaps of these glasses can miss those of real films by about 2 eV either way. Silica's is 9.9 eV against a measured 8.9 (Afanas'ev and Stesmans, 2000), and MgO's barriers on GaN are 2.3 eV for holes and 0.1 for electrons, against a measured 1.2 and 2.8 (Supardan and colleagues, 2019)."], "quench_ps": 13.8, "partly_crystallised": false, "density_g_cm3": 2.996, "optical_permittivity_zz": 2.969, "gap_ev": {"r2scan": 4.304, "hse06": 5.378, "dielectric_dependent_pbe0": 6.957, "dielectric_dependent_pbe0_with_vibrations": 6.664}, "cations": {"Al": {"anions_around": 4.344, "median_bond_angstrom": 1.794}, "Sc": {"anions_around": 5.857, "median_bond_angstrom": 2.132}}, "largest_force_left_ev_angstrom": 0.042, "structure_from_learned_potential": {"lattice_angstrom": [[11.297, 0.0, 0.0], [0.0, 11.297, 0.0], [0.0, 0.0, 11.297]], "sites_fractional": [["O", 0.9427, 0.3426, 0.0082], ["O", 0.0022, 0.4078, 0.7308], ["O", 0.2058, 0.3527, 0.8507], ["O", 0.871, 0.5898, 0.997], ["Al", 0.2711, 0.4941, 0.1548], ["O", 0.9947, 0.4454, 0.4187], ["O", 0.5623, 0.6351, 0.4361], ["Al", 0.2986, 0.3295, 0.5855], ["Sc", 0.6121, 0.5156, 0.8253], ["Al", 0.222, 0.089, 0.1685], ["O", 0.6885, 0.8126, 0.5841], ["Al", 0.6792, 0.0559, 0.8373], ["Al", 0.7591, 0.6113, 0.3193], ["O", 0.6446, 0.6738, 0.9157], ["Al", 0.6254, 0.2501, 0.9689], ["O", 0.7544, 0.501, 0.4365], ["Al", 0.033, 0.5312, 0.2922], ["Sc", 0.1288, 0.3311, 0.015], ["Al", 0.3327, 0.439, 0.8065], ["Al", 0.7695, 0.8594, 0.7164], ["O", 0.788, 0.758, 0.3491], ["O", 0.2213, 0.7989, 0.7051], ["O", 0.8507, 0.7606, 0.8094], ["O", 0.0553, 0.2783, 0.5718], ["Al", 0.1016, 0.8178, 0.233], ["Al", 0.436, 0.3613, 0.0342], ["O", 0.5815, 0.2001, 0.342], ["O", 0.5953, 0.5751, 0.6485], ["O", 0.8828, 0.5288, 0.2511], ["O", 0.6718, 0.4067, 0.9757], ["O", 0.2144, 0.8709, 0.9333], ["Al", 0.5666, 0.7163, 0.5751], ["O", 0.107, 0.4796, 0.1598], ["Sc", 0.0466, 0.6106, 0.0172], ["Sc", 0.9295, 0.1602, 0.0507], ["O", 0.3058, 0.5515, 0.2964], ["Sc", 0.3457, 0.8607, 0.1041], ["Al", 0.0808, 0.8999, 0.0116], ["O", 0.0465, 0.7673, 0.0911], ["O", 0.5119, 0.8938, 0.0409], ["O", 0.2696, 0.698, 0.5003], ["O", 0.5976, 0.3376, 0.5496], ["O", 0.2353, 0.2085, 0.6655], ["O", 0.8419, 0.2516, 0.4214], ["Al", 0.9265, 0.1972, 0.5384], ["Sc", 0.8027, 0.8961, 0.2163], ["O", 0.5452, 0.2724, 0.1136], ["O", 0.0569, 0.6092, 0.6086], ["O", 0.4518, 0.8002, 0.6188], ["O", 0.4412, 0.4949, 0.9079], ["Sc", 0.4169, 0.1756, 0.7709], ["Sc", 0.7438, 0.1283, 0.3184], ["Al", 0.5373, 0.0356, 0.0982], ["Sc", 0.0089, 0.7582, 0.7089], ["O", 0.7888, 0.8191, 0.0675], ["Sc", 0.1919, 0.1151, 0.4955], ["O", 0.2595, 0.9674, 0.5309], ["O", 0.2547, 0.5968, 0.0255], ["O", 0.1602, 0.1066, 0.3118], ["O", 0.2584, 0.8075, 0.2665], ["Al", 0.8017, 0.85, 0.4777], ["Al", 0.2425, 0.6798, 0.3503], ["O", 0.4434, 0.4919, 0.124], ["Al", 0.0426, 0.4455, 0.5748], ["O", 0.0098, 0.1876, 0.8209], ["O", 0.6665, 0.0256, 0.1892], ["O", 0.7561, 0.3368, 0.2319], ["O", 0.9036, 0.1057, 0.2179], ["O", 0.7145, 0.3895, 0.7557], ["O", 0.2858, 0.5716, 0.7411], ["O", 0.0761, 0.6738, 0.8623], ["O", 0.782, 0.984, 0.4017], ["O", 0.0077, 0.0776, 0.479], ["Al", 0.6807, 0.2683, 0.6634], ["Al", 0.2128, 0.5994, 0.6078], ["Al", 0.5554, 0.811, 0.9168], ["Al", 0.1065, 0.2791, 0.7351], ["O", 0.2889, 0.3483, 0.091], ["O", 0.8285, 0.222, 0.656], ["Al", 0.4209, 0.6156, 0.022], ["Sc", 0.2512, 0.7008, 0.8581], ["O", 0.4183, 0.7331, 0.9149], ["Al", 0.0096, 0.0494, 0.3249], ["O", 0.1614, 0.9482, 0.1356], ["Al", 0.9571, 0.0391, 0.8172], ["O", 0.4694, 0.2759, 0.9075], ["O", 0.7753, 0.188, 0.9221], ["O", 0.118, 0.173, 0.078], ["Al", 0.7946, 0.7194, 0.9508], ["Sc", 0.4957, 0.5908, 0.2697], ["O", 0.8152, 0.0068, 0.765], ["Al", 0.6012, 0.3265, 0.2463], ["O", 0.4379, 0.7094, 0.15], ["O", 0.6381, 0.898, 0.8172], ["Sc", 0.7855, 0.4681, 0.0946], ["O", 0.985, 0.9001, 0.2905], ["O", 0.8996, 0.8419, 0.5986], ["O", 0.4042, 0.3599, 0.6939], ["O", 0.0891, 0.6721, 0.3165], ["Al", 0.4992, 0.2837, 0.4393], ["O", 0.3348, 0.0313, 0.7953], ["O", 0.5253, 0.4172, 0.3533], ["O", 0.9687, 0.0004, 0.9714], ["Al", 0.3125, 0.8326, 0.5775], ["Al", 0.2162, 0.9387, 0.7871], ["Al", 0.8466, 0.3946, 0.3618], ["O", 0.2071, 0.4503, 0.5557], ["O", 0.3547, 0.2469, 0.4691], ["O", 0.0636, 0.9465, 0.759], ["Sc", 0.8711, 0.3242, 0.8227], ["O", 0.5869, 0.0944, 0.9621], ["O", 0.599, 0.1518, 0.7305], ["O", 0.6645, 0.5692, 0.2035], ["O", 0.3763, 0.0471, 0.1434], ["Al", 0.6138, 0.4953, 0.5079]]}, "structure_after_r2scan": {"lattice_angstrom": [[11.201, 0.029, 0.0], [0.029, 11.456, 0.006], [0.0, 0.006, 11.216]], "sites_fractional": [["O", 0.9411, 0.3424, 0.012], ["O", 0.9998, 0.4068, 0.7324], ["O", 0.2054, 0.355, 0.8502], ["O", 0.8745, 0.59, 0.9959], ["Al", 0.2705, 0.4952, 0.1543], ["O", 0.9955, 0.4441, 0.4181], ["O", 0.5663, 0.6343, 0.4337], ["Al", 0.296, 0.3269, 0.5843], ["Sc", 0.6133, 0.514, 0.8243], ["Al", 0.2216, 0.0878, 0.1691], ["O", 0.691, 0.807, 0.5868], ["Al", 0.6764, 0.0549, 0.8363], ["Al", 0.7576, 0.609, 0.3199], ["O", 0.6471, 0.6729, 0.9122], ["Al", 0.6254, 0.2504, 0.9691], ["O", 0.7542, 0.4973, 0.4358], ["Al", 0.0325, 0.5319, 0.2924], ["Sc", 0.1279, 0.3307, 0.0169], ["Al", 0.3326, 0.4405, 0.8045], ["Al", 0.7713, 0.8613, 0.7176], ["O", 0.7867, 0.7548, 0.3492], ["O", 0.2225, 0.8029, 0.7059], ["O", 0.8542, 0.7648, 0.8113], ["O", 0.0555, 0.2794, 0.5726], ["Al", 0.0989, 0.819, 0.2331], ["Al", 0.437, 0.3654, 0.0335], ["O", 0.5823, 0.2042, 0.3389], ["O", 0.5931, 0.5712, 0.6463], ["O", 0.8825, 0.5296, 0.2502], ["O", 0.6774, 0.4056, 0.9713], ["O", 0.2176, 0.8708, 0.9353], ["Al", 0.5687, 0.7122, 0.5747], ["O", 0.106, 0.481, 0.1586], ["Sc", 0.0505, 0.6152, 0.0185], ["Sc", 0.9285, 0.161, 0.0529], ["O", 0.304, 0.5532, 0.2964], ["Sc", 0.3448, 0.8608, 0.1049], ["Al", 0.0807, 0.9021, 0.0104], ["O", 0.0447, 0.7717, 0.0896], ["O", 0.5112, 0.8935, 0.0391], ["O", 0.2665, 0.697, 0.5006], ["O", 0.5968, 0.3358, 0.5484], ["O", 0.2356, 0.2074, 0.6674], ["O", 0.8419, 0.2505, 0.4214], ["Al", 0.9271, 0.1978, 0.5396], ["Sc", 0.7993, 0.8932, 0.2167], ["O", 0.5481, 0.2805, 0.113], ["O", 0.0554, 0.6073, 0.6094], ["O", 0.4528, 0.7974, 0.6141], ["O", 0.4415, 0.4958, 0.907], ["Sc", 0.4143, 0.178, 0.7722], ["Sc", 0.7421, 0.1245, 0.32], ["Al", 0.5365, 0.0326, 0.0966], ["Sc", 0.0118, 0.7603, 0.7076], ["O", 0.7848, 0.8153, 0.0682], ["Sc", 0.1935, 0.1121, 0.4972], ["O", 0.2621, 0.9656, 0.5302], ["O", 0.2542, 0.5993, 0.025], ["O", 0.16, 0.104, 0.3135], ["O", 0.2564, 0.8062, 0.2667], ["Al", 0.8019, 0.847, 0.4777], ["Al", 0.2396, 0.6798, 0.3495], ["O", 0.4421, 0.4948, 0.1235], ["Al", 0.0405, 0.4449, 0.5761], ["O", 0.0102, 0.1887, 0.8241], ["O", 0.6658, 0.0235, 0.1887], ["O", 0.7605, 0.3379, 0.2304], ["O", 0.9033, 0.1046, 0.2206], ["O", 0.7139, 0.3882, 0.752], ["O", 0.2865, 0.5728, 0.7396], ["O", 0.0778, 0.6781, 0.8623], ["O", 0.7775, 0.9798, 0.4031], ["O", 0.0075, 0.0777, 0.4822], ["Al", 0.6801, 0.2671, 0.6624], ["Al", 0.2119, 0.5953, 0.6055], ["Al", 0.5581, 0.8092, 0.917], ["Al", 0.1055, 0.2796, 0.7366], ["O", 0.289, 0.3518, 0.0907], ["O", 0.8288, 0.2202, 0.6582], ["Al", 0.4212, 0.6167, 0.0211], ["Sc", 0.2535, 0.7028, 0.8558], ["O", 0.4215, 0.7314, 0.9125], ["Al", 0.0092, 0.0475, 0.3276], ["O", 0.1595, 0.9496, 0.1368], ["Al", 0.9571, 0.0421, 0.818], ["O", 0.47, 0.2793, 0.9068], ["O", 0.7755, 0.1885, 0.9254], ["O", 0.1188, 0.1742, 0.0799], ["Al", 0.7968, 0.7178, 0.9508], ["Sc", 0.4958, 0.5925, 0.2682], ["O", 0.8147, 0.0075, 0.7657], ["Al", 0.605, 0.3312, 0.2465], ["O", 0.4387, 0.7105, 0.1486], ["O", 0.6378, 0.8988, 0.8177], ["Sc", 0.7912, 0.4658, 0.0923], ["O", 0.9831, 0.9002, 0.2944], ["O", 0.902, 0.8446, 0.5982], ["O", 0.4022, 0.3594, 0.6922], ["O", 0.0855, 0.6725, 0.3144], ["Al", 0.498, 0.2839, 0.4376], ["O", 0.336, 0.0337, 0.7996], ["O", 0.5248, 0.4186, 0.3551], ["O", 0.9677, 0.003, 0.9733], ["Al", 0.3121, 0.8304, 0.5754], ["Al", 0.219, 0.9401, 0.7889], ["Al", 0.8477, 0.3922, 0.3616], ["O", 0.2063, 0.4485, 0.5558], ["O", 0.3526, 0.2458, 0.4669], ["O", 0.0655, 0.95, 0.762], ["Sc", 0.8685, 0.3242, 0.8257], ["O", 0.5849, 0.0963, 0.9622], ["O", 0.5978, 0.1526, 0.73], ["O", 0.6636, 0.5649, 0.2027], ["O", 0.3764, 0.046, 0.1435], ["Al", 0.6115, 0.4917, 0.5049]]}, "run_times": ["r²SCAN and HSE06 on the channel's crystal in our DFT code (8 atoms): 8 s on 16 vCPUs (Intel Xeon).", "melt and quench of the insulator on the channel with PET-MAD, 10 runs (290 atoms): 690 to 1,707 s each on 16 vCPUs (AMD EPYC, Intel Xeon).", "r²SCAN relaxation of the stack in our DFT code, 10 runs (386 atoms): 160 to 316 s each on 16 vCPUs (AMD EPYC, Intel Xeon).", "melt, quench and vibrations of the glass with PET-MAD, on its energy's gradient, 6 runs (115 atoms): 3,943 to 4,009 s each on 4 vCPUs (AMD EPYC).", "r²SCAN relaxation of the glass in our DFT code, 6 runs (115 atoms): 74 to 357 s each on 16 vCPUs (AMD EPYC, Intel Xeon).", "levels of the glass in our DFT code, once with HSE06 and twice with dielectric-dependent PBE0, 6 runs (115 atoms): 177 to 557 s each on 16 vCPUs (AMD EPYC, Intel Xeon)."]}